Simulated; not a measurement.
{"formula": "Mg5Al(OH)13·4H2O", "space_group": "P1", "property": "spin–orbit splittings at the band edges", "method": {"name": "r²SCAN with spin–orbit coupling", "program": "dft", "known_error": "In our tests on 11 semiconductors with no atom heavier than tellurium, r²SCAN's split-off energies were typically 5% under the measured ones (in Carrier and Wei, arXiv:cond-mat/0403409), while its gaps are usually too narrow, and its spin splittings have had only one test against measurement (Sakano et al., arXiv:1205.3005)."}, "notes": ["The bands, and so the gap, were made self-consistent with spin–orbit coupling, with no atom moved.", "Coordinates of k are in the reciprocal axes of the conventional cell.", "The remaining notes are on the crystal's structure and ground state.", "The gap in r²SCAN+rVV10 is typically 20 to 30% too narrow, by our tests."], "structure": {"cell": {"a": 3.05, "b": 7.621, "c": 16.033, "alpha": 91.52, "beta": 90.14, "gamma": 100.63}, "sites": [["Mg", "1a", 0, 0, 0], ["Mg", "1a", 0.0122, 0.0109, 0.6684], ["Mg", "1a", 0.4958, 0.979, 0.5], ["Mg", "1a", 0.5078, 0.0105, 0.8367], ["Mg", "1a", 0.9915, 0.9742, 0.3324], ["Al", "1a", 0.4912, 0.9839, 0.1657], ["O", "1a", 0.0578, 0.1119, 0.218], ["O", "1a", 0.0633, 0.1258, 0.5516], ["O", "1a", 0.1021, 0.5173, 0.7815], ["O", "1a", 0.071, 0.1492, 0.8962], ["O", "1a", 0.4552, 0.4773, 0.2465], ["O", "1a", 0.4324, 0.8496, 0.2632], ["O", "1a", 0.4398, 0.8627, 0.6135], ["O", "1a", 0.4377, 0.8663, 0.9464], ["O", "1a", 0.5108, 0.459, 0.6267], ["O", "1a", 0.5314, 0.5014, 0.9396], ["O", "1a", 0.5532, 0.1235, 0.0718], ["O", "1a", 0.5561, 0.1136, 0.3855], ["O", "1a", 0.5936, 0.169, 0.7208], ["O", "1a", 0.7184, 0.4986, 0.0966], ["O", "1a", 0.9282, 0.8588, 0.1167], ["O", "1a", 0.9278, 0.8356, 0.4393], ["O", "1a", 0.9468, 0.8805, 0.7777], ["H", "1a", 0.148, 0.2529, 0.5488], ["H", "1a", 0.1485, 0.2409, 0.2248], ["H", "1a", 0.1999, 0.2731, 0.9067], ["H", "1a", 0.2872, 0.5174, 0.732], ["H", "1a", 0.3141, 0.5253, 0.8272], ["H", "1a", 0.4137, 0.7211, 0.2568], ["H", "1a", 0.4237, 0.7396, 0.6261], ["H", "1a", 0.439, 0.74, 0.9417], ["H", "1a", 0.5291, 0.3428, 0.6526], ["H", "1a", 0.5651, 0.4864, 0.1852], ["H", "1a", 0.5904, 0.5006, 0.0022], ["H", "1a", 0.5954, 0.2531, 0.0803], ["H", "1a", 0.6071, 0.2409, 0.3911], ["H", "1a", 0.7291, 0.4715, 0.276], ["H", "1a", 0.7479, 0.273, 0.7518], ["H", "1a", 0.8181, 0.5081, 0.614], ["H", "1a", 0.82, 0.4943, 0.9164], ["H", "1a", 0.853, 0.7268, 0.1093], ["H", "1a", 0.8668, 0.7084, 0.4431], ["H", "1a", 0.9489, 0.7542, 0.778], ["H", "1a", 1.0291, 0.4871, 0.0957]], "relaxed_in": "r²SCAN+rVV10", "starting_structure": "a calculated one from the Alexandria database"}, "values": {"r²SCAN_gap_without_the_coupling_eV": 3.92, "r²SCAN_gap_with_the_coupling_eV": 3.92, "valence_top_at": "zone-boundary point k = (0, 0.5, 0)", "conduction_bottom_at": "Γ", "valence_spin_splitting_meV": 0, "valence_spin_splitting_coefficient_α_eV_Å": "under 0.05", "conduction_spin_splitting_meV": 0, "conduction_spin_splitting_coefficient_α_eV_Å": "under 0.05"}, "ground_state": {"method": "r²SCAN+rVV10", "program": "dft", "energy_above_hull_meV_per_atom": 24, "magnetic_order": "none"}, "notes_on_the_results": {"notes": ["Without the coupling, neither edge is a threefold level that lies clear of the other bands, so no split-off energy is given.", "Spins at the valence edge: the band's two branches lie within 1 meV of each other. Near the zone-boundary point k = (0, 0.5, 0) they have no splitting that is linear in k, or one with a coefficient under 0.05 eV Å.", "Spins at the conduction edge: the band's two branches lie within 1 meV of each other. Near Γ they have no splitting that is linear in k, or one with a coefficient under 0.05 eV Å."]}, "run_times": {"this_property": ["r²SCAN single point, 2 runs (44 atoms): 7 s (28 k-points) and 47 s (120 k-points) on 16 vCPUs (Intel Xeon).", "r²SCAN single point with band energies, 2 runs (44 atoms, 28 k-points): 17 s (bands at 29 k-points) and 24 s (bands at 99 k-points) on 16 vCPUs (Intel Xeon).", "r²SCAN+SOC single point with band energies (44 atoms, 28 k-points, with a search for the band edges over many further k-points): 3.6 min on 16 vCPUs (Intel Xeon).", "Together these used 84 vCPU-minutes."]}}